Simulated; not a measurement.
{"subject": "Diffusion of one Zr adatom on Mg(0001)", "series": ["Adatoms on Mg(0001), in which the adatom changes", "Zr adatoms on metals' close-packed faces, in which the substrate's metal changes"], "substrate": "The cell has Mg₆₄ and one adatom, in 12.71 × 12.71 Å at 60°, and is 23.2 Å high. It was cut from the hcp crystal (a = 3.177 Å in r²SCAN+rVV10, and r²SCAN+rVV10's c/a of 1.618), with close-packed rows along x, and its lowest 32 atoms are held. The clean slab was relaxed in each semilocal method, also from one random shake, which found nothing lower by over 0.02 eV. No other reconstruction was tried, whatever the real face does.", "method": {"r²SCAN+rVV10": "Plane-wave PAW in the DFT code, with a cutoff of 450 eV (the middle of a smooth one), 3 × 3 k-points centred on Γ, Gaussian smearing of 0.15 eV extrapolated to zero, and a dipole correction. Spin is collinear, with a free moment. Each site and saddle is converged to 0.03 eV/Å on DFT's own forces, and each saddle's DFT curvature along its path is negative or nearly zero, unless a doubt says otherwise. Forces had an SCF tolerance of 1e-6 eV an atom, which is looser than the default. Each energy had the default, and the program's search for lower electronic states.", "PBEsol": "Converged in the same way at its own lattice constant (-0.0%), with a cutoff of 420 eV. Its points began at r²SCAN+rVV10's, and it had no search of its own for other sites or paths.", "RPBE": "Converged in the same way at its own lattice constant (+1.7%), with a cutoff of 420 eV. Its points began at r²SCAN+rVV10's, and it had no search of its own for other sites or paths.", "search": "The learned potential PET-MAD-S v1.6.0 and then PET-OMat-S v1.0.0, corrected to this case's 12 r²SCAN+rVV10 points, proposed the structures. From 6 unlike places it found 3 sites and traced 2 paths between sites, and 1 exchange with one surface atom, of which DFT followed the lowest if it came within about 0.6 eV of the hops. Every energy here is DFT's, but which sites a saddle joins, and the stability of each point in other directions, rest on that corrected potential. An exchange that DFT didn't follow can still end far below the adatom's lowest site.", "left_out": "The energies have no zero-point or thermal part, and no spin–orbit coupling. The cell is neutral, and the surface has no defects but those named."}, "known_errors": ["Against 87 measured barriers on flat faces, mostly of metals, r²SCAN+rVV10's median error is 26% (0.08 eV), more often too high than too low, which misses our mark of 20%. Between cases that share an adatom or a substrate and differ by over 0.1 eV, it has the right order in 169 of 186 pairs, with a mean error of 47% of the mean difference. The measurements have errors too, and those of different laboratories sometimes differ severalfold. On the 67 that all three have, the median errors are 25% in r²SCAN+rVV10, 26% in PBEsol and 19% in RPBE.", "Against 26 measured adsorption energies of metal atoms, nearly all on metals, r²SCAN+rVV10's median error is 26% (0.53 eV; always guessing the measured median gives 15%), and it binds too strongly in 21. That misses our mark of 10%.", "A harder search from other starts, begun on another potential, was made for 24 random cases of this sort. It changed none of 31 barriers by over 0.03 eV, and 2 more had a value in only one of the searches. Rearranged structures are only met by chance, and it met one over 0.1 eV below the usual search's lowest in 1 of those cases. In one its lowest site was 1.6 eV (20%) higher.", "In 15 random cases on flat metals, two more layers with a finer k-mesh and more vacuum changed barriers by a mean of 0.01 eV (2% of their mean size) and at most 0.03 eV, and adsorption energies by a mean of 0.04 eV (1% or less of their mean size) and at most 0.14 eV. In 1 case the larger cell gave no barrier. In one more the two cells' lowest sites were unlike structures, 2.8 eV apart.", "In 11 random cases on flat metals, a wider cell changed barriers by a mean of 0.01 eV (3% of their mean size) and at most 0.07 eV, and adsorption energies by a mean of 0.04 eV (1% of their mean size) and at most 0.11 eV. In one more the two cells' lowest sites were unlike structures, 1.1 eV apart."], "meanings": "An adsorption energy is from the clean slab and the free atom, and is negative where the atom binds. A barrier for hopping is the highest saddle on the lowest route that was found from the adatom's lowest site to a copy of it, less that site's energy. A structure counts as rearranged, and not as a site, if an atom of the slab has left its place, or if the adatom lies over 2 Å below where it would touch the slab from above (by covalent radii).", "energies_eV": {"barrier for hopping, in the easiest direction": {"r²SCAN+rVV10": 0.088, "PBEsol": 0.143, "RPBE": 0.088}, "adsorption energy": {"r²SCAN+rVV10": -2.674, "PBEsol": -3.252, "RPBE": -2.538}}, "agreement_between_methods": ["The barrier for hopping spans 0.055 eV among these 3 methods, or 52% of their mean size.", "The adsorption energy spans 0.714 eV among these 3 methods, or 25% of their mean size.", "They agree on the sign of each energy that more than one of them gives."], "rates_per_second": {"about": "At 25, 100, 250 and 400 °C, for crossing one copy of that saddle from the site that its barrier counts from, by transition-state theory with no tunnelling or recrossing. Every method takes r²SCAN+rVV10's prefactors, which treat the adatom alone, on a held slab, as a quantum harmonic oscillator. The prefactors haven't been checked against measurements, and an error of 0.1 eV in a barrier changes a rate 49-fold at 25 °C and 5.6-fold at 400 °C.", "hopping, in the easiest direction": {"prefactor": "1.3e12, 1.3e12, 1.3e12, 1.3e12 (from vibrations of 1.3, 1.3 and 4.3 THz at the site, and 1.4 and 3.7 THz across the saddle)", "note": "The barrier is under 3 kT from 100 °C in r²SCAN+rVV10 and RPBE, and from 400 °C in PBEsol. The motion is then no longer by separate hops, and the rate is only a scale.", "r²SCAN+rVV10": "4.2e10, 8.4e10, 1.8e11, 2.8e11", "PBEsol": "5.0e9, 1.5e10, 5.4e10, 1.1e11", "RPBE": "4.2e10, 8.4e10, 1.8e11, 2.8e11", "fastest_over_slowest": "8.5, 5.5, 3.4, 2.6"}}, "routes_in_r²SCAN+rVV10": {"barrier for hopping, in the easiest direction": "Routes of this height span the whole plane. On the corrected potential one of them has 1 move, of 3.2 Å, and advances by (-3.2, 0.0) Å."}, "sites_and_saddles_in_r²SCAN+rVV10": {"lowest site": {"nearest_neighbours_A": "1 Mg at 2.69", "height_over_the_clean_slab's_outermost_atom_A": 1.87, "most_displaced_atom_of_the_slab": "Mg, by 0.82 Å", "adatom's_Hirshfeld_moment_muB": 2.24, "cell's_moment_muB": 2.65, "change_in_the_work_function_eV": -0.46, "atoms_around_the_adatom_A": "Zr 0.00 0.00 0.00; Mg 0.00 0.00 -2.69; Mg -3.05 0.01 -1.72; Mg -1.52 -2.64 -1.72; Mg -1.53 2.64 -1.72; Mg 1.52 -2.64 -1.72; Mg 3.05 0.01 -1.72; Mg 1.53 2.64 -1.72"}, "saddle of the hop": {"energy_over_the_lowest_site_eV": 0.088, "place": "0.5 Å from a bridge", "nearest_neighbours_A": "1 Mg at 2.84, 1 Mg at 2.96, 1 Mg at 3.11", "height_over_the_clean_slab's_outermost_atom_A": 2.01, "most_displaced_atom_of_the_slab": "Mg, by 0.43 Å", "adatom's_Hirshfeld_moment_muB": 2.38, "cell's_moment_muB": 2.66, "change_in_the_work_function_eV": -0.51, "adatom's_rough_share_of_the_motion_along_the_path": 0.67, "atoms_around_the_adatom_A": "Zr 0.00 0.00 0.00; Mg -1.08 1.03 -2.42; Mg 0.64 -1.89 -2.19; Mg 2.16 0.90 -2.04; Mg -2.45 -1.74 -1.82; Mg 0.59 3.60 -1.90"}}, "clean_surface": {"work_function_eV": {"r²SCAN+rVV10": 3.96, "PBEsol": 3.86, "RPBE": 3.73}}, "free_atom": {"moment_muB": {"r²SCAN+rVV10": 4.0, "PBEsol": 4.0, "RPBE": 2.0}, "note": "Each is that method's lowest state, while the real atom has 2 unpaired electrons (by ASE's table)."}, "run_times": ["r²SCAN+rVV10 relaxation of a bulk metal in the DFT code (2 atoms): 15 s on 8 vCPUs (AMD EPYC).", "r²SCAN+rVV10 relaxation of a clean slab (64 atoms): 142 s on 16 vCPUs (AMD EPYC).", "search for sites and paths on the learned potential PET-MAD-S v1.6.0 (65 atoms): 53 s on 8 vCPUs (AMD EPYC).", "r²SCAN+rVV10 single points that steer the search in the DFT code, 4 runs (65 atoms): 10 to 16 s each on one H100.", "search for sites and paths on the learned potential PET-OMat-S v1.0.0, corrected to the DFT points so far, 3 runs (65 atoms): 66 to 124 s each on 8 vCPUs (AMD EPYC, Intel Xeon).", "r²SCAN+rVV10 points that settle a minimum, and its search for lower states, in the DFT code, 2 runs (65 atoms): 31 to 88 s each on one H100.", "r²SCAN+rVV10 points that settle a saddle, and its search for lower states, in the DFT code (65 atoms): 41 s on one H100.", "r²SCAN+rVV10 single point of a clean slab, with the search for lower states, in the DFT code (64 atoms): 157 s on 16 vCPUs (AMD EPYC).", "r²SCAN+rVV10 states of a free atom in the DFT code (1 atoms): 291 s on 8 vCPUs (AMD EPYC).", "r²SCAN+rVV10 single points for the adatom's vibrations in the DFT code, 2 runs (65 atoms): 25 to 46 s each on one H100.", "PBEsol relaxation of a bulk metal in the DFT code (2 atoms): 7 s on 8 vCPUs (AMD EPYC).", "PBEsol relaxation of a clean slab, 2 runs (64 atoms): 26 to 138 s each on 16 vCPUs (AMD EPYC, Intel Xeon).", "PBEsol single point of a clean slab, with the search for lower states, in the DFT code (64 atoms): 162 s on 16 vCPUs (Intel Xeon).", "PBEsol states of a free atom in the DFT code (1 atoms): 100 s on 8 vCPUs (AMD EPYC).", "PBEsol points that settle a minimum, and its search for lower states, in the DFT code, 2 runs (65 atoms): 23 to 59 s each on one H100.", "PBEsol points that settle a saddle, and its search for lower states, in the DFT code (65 atoms): 36 s on one H100.", "RPBE relaxation of a bulk metal in the DFT code (2 atoms): 7 s on 8 vCPUs (AMD EPYC).", "RPBE relaxation of a clean slab, 2 runs (64 atoms): 17 to 274 s each on 16 vCPUs (AMD EPYC, Intel Xeon).", "RPBE single point of a clean slab, with the search for lower states, in the DFT code (64 atoms): 136 s on 16 vCPUs (AMD EPYC).", "RPBE states of a free atom in the DFT code (1 atoms): 22 s on 8 vCPUs (AMD EPYC).", "RPBE points that settle a minimum, and its search for lower states, in the DFT code, 2 runs (65 atoms): 23 to 38 s each on one H100.", "RPBE points that settle a saddle, and its search for lower states, in the DFT code (65 atoms): 49 s on one H100."]}